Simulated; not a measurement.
{"formula": "Ba3La4O9", "space_group": "R3", "property": "surface energy and band edges", "of": {"face": "(0 1 -1 2)", "terminations": ["Ba, with O at 0.16 Å beneath it as cut", "O, with Ba at 0.25 Å and O at 0.86 Å beneath it as cut"]}, "method": {"name": "r²SCAN on a slab", "program": "dft"}, "notes": ["Those differ slightly, which adds to the error of any difference between the runs, and can by itself fail a check.", "The cut breaks 9.7 Ba–O (2.60 to 3.22 Å) and 4.8 La–O (2.32 to 2.39 Å) bonds per nm², for the two new faces together.", "The slab's two sides differ, so its energy and stress are their means, and any pair of numbers is in the order of the terminations.", "The slab is bare and stoichiometric. A learned potential (PET-OMat) chose its cut.", "The remaining notes are on the crystal's structure and ground state.", "The gap in r²SCAN is typically 20 to 30% too narrow, by our tests."], "caution": "Some of these results are doubtful; see the notes after them.", "structure": {"cell": {"a": 6.364, "c": 27.08}, "sites": [["Ba", "3a", 0, 0, 0], ["Ba", "3a", 0, 0, 0.1722], ["Ba", "3a", 0, 0, 0.5729], ["La", "3a", 0, 0, 0.305], ["La", "3a", 0, 0, 0.4324], ["La", "3a", 0, 0, 0.7401], ["La", "3a", 0, 0, 0.8691], ["O", "9b", 0.0183, 0.6154, 0.0333], ["O", "9b", 0.0732, 0.3376, 0.92], ["O", "9b", 0.0776, 0.7357, 0.4791]], "relaxed_in": "r²SCAN", "starting_structure": "a calculated one from the Alexandria database", "slab": {"atoms": 64, "thickness_A": 20.4, "surface_cell": {"a": 6.36, "b": 9.75, "gamma": 90.0}}}, "values": {"mean_surface_energy_J_per_m2": null, "ionisation_energy_eV": null, "electron_affinity_eV": null}, "ground_state": {"method": "r²SCAN", "program": "dft", "energy_above_hull_meV_per_atom": 55, "magnetic_order": "none"}, "notes_on_the_results": {"notes": ["As cut, the slab has an electric field inside, from a polar cut or from charge that passes between its sides, and it wasn't relaxed. Another termination of this face needn't have one. Such a field tilts a slab's levels, and makes its energy depend on its thickness. So its figures are unreliable, and none is given as a value."], "on_the_method": {"known_error": "None applies, since it gives no value."}}, "run_times": {"this_property": ["The learned potential PET-OMat, first guess at the structure, which DFT may not use (16 atoms): 8 s on 4 vCPUs (Intel Xeon).", "The learned potential PET-OMat, screening and relaxations of candidate slabs, 6 runs (at most 128 atoms): from 1.7 min (1 face) to 11 min (15 faces) on 16 vCPUs (AMD EPYC), summing to 26 min.", "r²SCAN single point, 2 runs (48 atoms, cell with vacuum): 77 s (16 k-points) and 3.3 min (81 k-points) on 16 vCPUs (AMD EPYC).", "r²SCAN single point, 4 runs (16 atoms): from 25 s (48 k-points) to 35 s (60 k-points) on 4 vCPUs (AMD EPYC), summing to 1.9 min.", "r²SCAN single point, 20 runs: from 20 s (32 atoms, 30 k-points) to 8.6 min (96 atoms, 30 k-points, cell with vacuum) on 16 vCPUs (AMD EPYC), summing to 54 min.", "r²SCAN single point, 3 runs (cell with vacuum): from 7.2 min (128 atoms, 27 k-points) to 8.7 min (160 atoms, 25 k-points) on 32 vCPUs (AMD EPYC), summing to 24 min.", "r²SCAN single point (16 atoms, 648 k-points): 53 s on 16 vCPUs (AMD EPYC).", "r²SCAN single point, 3 runs: from 12 s (16 atoms, 44 k-points) to 70 s (32 atoms, 28 k-points) on 4 vCPUs, summing to 1.9 min.", "r²SCAN single point with band energies (16 atoms, 25 k-points, bands at 1 k-point): 10 s on 4 vCPUs (AMD EPYC).", "HSE06 single point with band energies (16 atoms, 25 k-points, bands at 2 k-points): 17 s on 16 vCPUs (AMD EPYC).", "Together these used 36 vCPU-hours.", "These runs were for 11 cuts of its faces together."]}}